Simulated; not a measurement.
{"formula": "Ti4BCl6", "space_group": "P-42_1m", "property": "relaxed structure and formation energy", "method": {"name": "r²SCAN+U (U = 1.4 eV on Ti)", "program": "dft", "known_error": "On oxides and halides with a U in our tests, it missed measured formation enthalpies by 0.03 eV per atom and volumes by 1% on average. Its competing phases and elements may have used any of our builds. Put on one zero, their energies agreed within 0.13 meV per atom in nine of ten, but about one magnetic run in fifty ended in another state."}, "notes": ["A learned potential took the relaxation's first steps, and DFT finished it. No distortion of lower symmetry was looked for, except any that an order of spins or orbitals brings, so the crystal may be unstable against one.", "The hull is built from a list of measured and predicted phases of these elements, in the same method. Most of those were relaxed by a learned potential and then loosely by DFT, which in a few left the potential's cell as it was.", "The energies of the metals with a U, and of O₂, F₂ and Cl₂, each have a shift that is fitted to measured formation enthalpies.", "A label such as Ti1 counts that element's sites, in the structure's order.", "The formation energy is relative to Ti's fitted energy, α-rhombohedral B and Cl₂'s fitted energy.", "Its gap is called direct or indirect in the zone of the magnetic cell, which is twice as large as the crystal's primitive cell and folds its bands.", "In our tests on five chlorides and bromides, the gap in r²SCAN with a U was up to 1.5 eV too narrow.", "r²SCAN+U can choose the wrong magnetic order, or give one to a crystal that really has none.", "A U can give moments to a compound with one d electron that really has none, as it does the metal SrVO₃, and VO₂, whose ions really pair.", "With a U, an order of the d orbitals can distort a crystal far more than it really does."], "caution": "Some of these results are doubtful; see the notes after them.", "structure": {"cell": {"a": 11.62, "c": 3.464}, "sites": [["Ti", "4e", 0.0882, 0.5882, 0.0062], ["Ti", "4e", 0.3641, 0.8641, 0.5078], ["B", "2c", 0, 0.5, 0.5125], ["Cl", "4e", 0.2053, 0.7053, 0.5001], ["Cl", "8f", 0.0404, 0.2409, 0.9956]], "relaxed_in": "r²SCAN+U (U = 1.4 eV on Ti)", "before_relaxation": {"source": "a guess, made by putting other elements into another crystal's structure, and relaxing or resizing it with learned potentials", "space_group": "Pbam", "cell": {"a": 11.358, "b": 11.732, "c": 3.343}, "sites": [["Ti", "4g", 0.122, 0.1358, 0], ["Ti", "4h", 0.0971, 0.9181, 0.5], ["B", "2a", 0, 0, 0], ["Cl", "4g", 0.2253, 0.8114, 0], ["Cl", "4h", 0.0239, 0.2559, 0.5], ["Cl", "4h", 0.2416, 0.5584, 0.5]]}}, "values": {"formation_energy_eV_per_atom": -1.513, "energy_above_hull_meV_per_atom": 19, "band_gap_eV": 0.6, "gap_is_direct": false, "least_direct_gap_eV": 0.61, "density_g_per_cm3": 2.95, "volume_Å3_per_atom": 21.26, "magnetic_order": "antiferromagnetic", "kind_of_order_is_decided_in_this_method": true, "net_moment_μB_per_formula_unit": 0.0, "dimensions_of_bonding": 3, "is_polar": false, "nearest_neighbours_Å": {"Ti–B": 2.23, "Ti–Cl": 2.49}, "neighbours": {"Ti1": "2 B at 2.24 and 2.28 Å, 4 Cl (2 at 2.49, 1 at 2.58 and 1 at 2.60 Å) and 5 Ti (1 at 2.90, 2 at 3.15 and 2 at 3.20 Å) [TiB₂Cl₄ octahedron, angles 83 to 100°]", "Ti2": "1 B at 2.23 Å, 5 Cl (2 at 2.50, 2 at 2.52 and 1 at 2.61 Å) and 4 Ti (2 at 3.15 and 2 at 3.20 Å) [TiBCl₅ octahedron, angles 84 to 96°]", "B": "6 Ti (2 at 2.23, 2 at 2.24 and 2 at 2.28 Å)", "Cl1": "3 Ti (1 at 2.58, 1 at 2.60 and 1 at 2.61 Å)", "Cl2": "3 Ti (1 at 2.49, 1 at 2.50 and 1 at 2.52 Å)"}, "lowest_mixture_of_other_formulas": [{"formula": "TiCl2", "space_group": "P-3m1", "share_of_atoms": 0.818, "formation_energy_eV_per_atom": -1.872, "structure_is_from": "the Materials Project"}, {"formula": "B", "share_of_atoms": 0.091}, {"formula": "Ti", "share_of_atoms": 0.091}], "energy_above_that_mixture_meV_per_atom": 19}, "notes_on_the_results": {"notes": ["The crystal's relaxation began in space group Pbam with 22 atoms in the primitive cell, and didn't keep that symmetry.", "Through its 4 Cl, Ti1 shares corners with 8 Ti (Ti–Cl–Ti 78 to 139°). Through its 5 Cl, Ti2 shares edges with 2 Ti, and corners with 6 Ti (Ti–Cl–Ti 78 to 139°). That count leaves out B.", "Another structure of this formula, one built by analogy with a form of Sc₄BCl₆, in space group P2_12_12, is level with the crystal, and has nearly the same volume.", "The lowest calculated mixture of competing phases rests on the fitted energy of Ti, with which that metal's compounds are usually off by 0.1 eV for each of its atoms, and seldom by over 0.3. Alloys and other metal-rich compounds of Ti are left out in r²SCAN+U, and one of them might lower the mixture.", "Occupations of the d shells' natural orbitals, out of 1 for each spin, with U = 1.4 eV on Ti: Ti2, majority 0.96, 0.38, 0.36, 0.23, 0.16 and minority 0.21, 0.15, 0.10 × 2, 0.06; Ti1, majority 0.61, 0.49, 0.29, 0.21, 0.17 and minority 0.26, 0.21, 0.19, 0.14, 0.10.", "The electrons with a U may settle in several states, and this is the lowest that a search found in this cell. The orbitals with a U have less symmetry than the starting structure, and the atoms were free to follow."]}, "run_times": {"relaxation_and_ground_state": ["The learned potential PET-MAD, first guess at the structure, which DFT may not use (22 atoms): 15 s on 4 vCPUs (AMD EPYC).", "r²SCAN+U single point, 11 runs (22 atoms, spin-polarised): from 2.5 min (24 k-points) to 19 min (40 k-points, light settings) on 4 vCPUs (Intel Xeon), summing to 84 min.", "r²SCAN+U single point, 19 runs (spin-polarised, light settings): from 40 s (22 atoms, 40 k-points) to 8.8 min (44 atoms, 24 k-points) on 16 vCPUs, summing to 54 min.", "r²SCAN+U search for the lowest filling of the orbitals, 3 runs (spin-polarised, light settings): from 95 s to 10 min (both of those: 22 atoms, 6 k-points) on 4 vCPUs (Intel Xeon), summing to 17 min.", "r²SCAN+U single point, 14 runs (22 atoms): from 22 s (40 k-points, light settings) to 8.3 min (40 k-points, spin-polarised, light settings) on 4 vCPUs (Intel Xeon), summing to 29 min.", "r²SCAN+U single point, 39 runs (spin-polarised): from 9 s (22 atoms, 48 k-points, light settings) to 3.5 min (44 atoms, 24 k-points, light settings) on 16 vCPUs, summing to 37 min.", "r²SCAN+U relaxation, 5 runs (spin-polarised): from 53 s (22 atoms, 108 k-points, 10 steps) to 8.6 min (22 atoms, 96 k-points, 16 steps) on 16 vCPUs, summing to 19 min.", "r²SCAN+U single point with band energies, 2 runs (44 atoms, 54 k-points, spin-polarised): 35 s (bands at 8 k-points) and 71 s (bands at 36 k-points) on 16 vCPUs (AMD EPYC).", "Together these used 39 vCPU-hours."]}}